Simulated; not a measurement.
{"formula": "Sr2AgCuF8", "space_group": "P-1", "property": "magnetic ordering temperature, exchange couplings and magnons", "method": {"name": "r²SCAN+U (U = 3 eV on Cu) fit to collinear orders' energies, with a classical Monte Carlo", "program": "The DFT code and UppASD 6.0.2", "known_error": "Our tests had too few crystals with such spins to give its error."}, "notes": ["These values belong to the calculated collinear order, which may well not be the real one, and another order would have others.", "The couplings are from the energies of collinear orders, with the relaxed crystal held. 22 runs were made, in cells of up to 24 atoms. The k-meshes have 30 to 60 points.", "The Curie–Weiss temperature is much rougher than an ordering temperature, and can have the wrong sign where couplings compete.", "With the same couplings, quantum spins S would have mean-field and Curie–Weiss temperatures (S + 1)/S times as large as these classical ones.", "With a U the couplings and magnons may still be too strong. Classical spins order too low, which can hide that in the temperature.", "The remaining notes are on the crystal's structure and ground state.", "r²SCAN+U can choose the wrong magnetic order, or give one to a crystal that really has none.", "Where Cu is beyond divalent, the gap and the moments can be false: r²SCAN with a U gave both to LaCuO₃, whose films are paramagnetic metals (Wang et al., arXiv:2504.07369, 2025)."], "caution": "Some of these results are doubtful; see the notes after them.", "structure": {"cell": {"a": 4.122, "b": 5.453, "c": 8.227, "alpha": 81.51, "beta": 88.26, "gamma": 81.3}, "sites": [["Ag", "1a", 0, 0, 0], ["Sr", "2i", 0.497, 0.4894, 0.2551], ["Cu", "1b", 0, 0, 0.5], ["F", "2i", 0.0574, 0.2559, 0.7877], ["F", "2i", 0.0584, 0.2185, 0.3031], ["F", "2i", 0.3867, 0.7703, 0.4691], ["F", "2i", 0.4348, 0.7568, 0.974]], "relaxed_in": "r²SCAN+U (U = 3 eV on Cu)", "starting_structure": "a calculated one from the Alexandria database"}, "values": {"curie_temperature_K": null}, "ground_state": {"method": "r²SCAN+U", "program": "dft", "energy_above_hull_meV_per_atom": 33, "magnetic_order": "ferrimagnetic", "kind_of_order_is_decided_in_this_method": false}, "notes_on_the_results": {"notes": ["Without a U, this fit gave KCuF₃ five times its measured temperature, so with spins on Cu none of the figures below is given as a value.", "They are fitted to E = −Σ J e·e over pairs of unit vectors, so a positive J favours parallel spins. There are 12 couplings, out to 8.2 Å, which take in those of longer bonds. Of the couplings, 1 is too small to tell from none, and taken as none. The fit has no separate term for 6 bonds within that reach. The fit misses the energies by 0.00 meV per spin, where those energies span 1.2 meV per spin. The spins are Ag 1.0 and Cu 1.0 μB, by the orders' net moments. Divalent silver is like divalent copper, for which KCuF₃ came out over four times too warm, and it has hardly been tested here.", "The chief couplings in meV, each with the first atom's number of such neighbours and how their spins lie: Ag–Cu +0.15 (2 at 4.11 Å, opposed), −0.31 (2 at 5.73 Å, opposed), −0.05 (2 at 6.33 Å, opposed), −0.03 (2 at 7.16 Å, opposed); Ag–Ag +0.46 (2 at 4.12 Å, parallel), −0.01 (2 at 5.45 Å, parallel), −0.09 (2 at 6.32 Å, parallel); Cu–Cu +0.06 (2 at 4.12 Å, parallel), 0.00 (2 at 5.45 Å, parallel), −0.02 (2 at 6.32 Å, parallel), 0.00 (2 at 8.23 Å, parallel).", "All of one atom's couplings add up to: Ag +1.20, Cu +0.55 meV. In such a sum each counts as positive where it favours this order. In the model, parallel spins lie 0.48 meV per spin above this order, with the structure held.", "Cooled in UppASD, the model ends in a spiral or canted state, 0.04 meV per spin below this order. That gain is 9.0% of the cooled state's energy. In that state the Ag–Cu pairs at 4.11 Å that are opposed in this order have a mean cosine of −0.17, and the Ag–Cu pairs at 5.73 Å that are opposed in this order have a mean cosine of −0.74.", "In a classical Monte Carlo (UppASD) the cooled state orders at 1.6 K, against 4.5 K in mean field. That state isn't the collinear order that was calculated. The Curie–Weiss temperature is −0.34 K.", "The remaining notes are on the crystal's structure and ground state.", "The magnetic order is undecided, since the lowest states are too close to rank with confidence.", "The crystal has moments on Ag, which has no U, and in our tests on such compounds the gap in r²SCAN+U was typically a third of HSE06's."]}, "run_times": {"this_property": ["r²SCAN+U single point, 2 runs (12 atoms, 60 k-points, spin-polarised): 21 to 23 s each on 4 vCPUs (AMD EPYC).", "r²SCAN+U single point, 20 runs (24 atoms, spin-polarised): from 11 s (32 k-points) to 23 s (36 k-points) on 16 vCPUs (AMD EPYC), summing to 5.3 min.", "UppASD, classical Heisenberg Monte Carlo temperature scan with the model's ground state (2 spins and 15 couplings per cell, supercells of some thousands of spins): 33 s on 16 vCPUs (Intel Xeon).", "Together these used 96 vCPU-minutes."]}}